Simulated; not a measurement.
{"material": "amorphous Ba₀.₇Sc₀.₃O₁.₁₅ on GaAs", "family": "amorphous insulators on silicon, germanium and other cubic channels", "design": {"channel": "GaAs", "host": "Ba", "guest": "Sc", "share": 0.3, "nitrogen": 0}, "what": "one periodic stack of amorphous Ba₀.₇Sc₀.₃O₁.₁₅ and GaAs(001), with two interfaces", "formula": "Ba38Ga48Sc16As40O74", "method": "A stack is periodic, with two abrupt interfaces on GaAs(001), and has no native oxide, interlayer, hydrogen or fixed charge. Both of the channel's faces end in Ga. The insulator has just enough extra anions to take the electrons of the faces' cut bonds. The insulator was melted and quenched between the faces by the learned potential PET-MAD, with every mass set to 25 u, under restraints that keep the channel whole, its back bonds free of anions, the anions apart and the film unpolarised. Then r²SCAN relaxed it for up to about eight steps at one k-point, with the channel's inner planes held, and lined up the two sides by the potentials at their atoms. The insulator's edges are medians over 6 cells of the glass alone, which PET-MAD quenched and r²SCAN relaxed. They are from PBE0 with 1/ε∞ of exact exchange, in one snapshot of PET-MAD's zero-point and 300 K vibrations. The channel's edges are HSE06's at r²SCAN's lattice, with the valence edge raised as spin–orbit coupling raises r²SCAN's. The code is our DFT code, but for the channel's lattice and spin–orbit shift and the glass's ε∞, which are VASP's.", "check_against_measurements": {"summary": "This method failed its check, against internal photoemission from one group on 12 channels and photoemission from seven groups on silicon. Between channels, a change in the insulator's conduction edge over the channel's valence edge was 0.68 eV off (root mean square), where 0.5 was allowed and predicting no change gives 0.70. A change of insulator was 0.69 eV off for electrons, against 0.64, and 0.87 for holes, against 0.92. Without silica, both were about twice as far off as predicting no change. Against internal photoemission, the conduction edges of insulators other than silica lay 0.5 eV too low on silicon, on average, and 0.5 eV too high on germanium. Barriers for holes were 0.7 eV too high on average, and Al₂O₃'s and HfO₂'s on silicon 0.9 to 2.3 eV too high. Nine of the alloy channels weren't compared, SiGe among them. The channel's gap, which the barrier for electrons subtracts, is unchecked, as are the density, the permittivity and the bonds.", "properties": {}}, "caveats": ["The potential feels no long-range field, and it sets where the ions near the interface end up, and so the interface's dipole. Melting eight pairs again in r²SCAN moved their mean barriers by up to 0.7 eV, and the standard errors leave that out.", "A stack has a gap if r²SCAN gives it over 0.3 eV at its one k-point. The others are averaged in, and the mean is unsound if they are the majority.", "By our own rule, a cell is partly crystallised if its cations' strongest Bragg peak is over half a perfect crystal's. Glassy ones have 0.15 to 0.4 of it, and some lie between.", "The hybrid's gaps of these glasses can miss those of real films by about 2 eV either way. Silica's is 9.9 eV against a measured 8.9 (Afanas'ev and Stesmans, 2000)."], "this_stack": {"electron_barrier_ev": 1.09, "hole_barrier_ev": 2.14, "r2scan_gap_at_one_k_point_ev": 1.371}, "mean_of_all_stacks": {"electron_barrier_ev": 1.27, "hole_barrier_ev": 1.96, "percent_with_a_gap": 90.0}, "partly_crystallised": false, "strongest_bragg_peak_of_the_cations": 0.222, "mean_atom_of_the_channel_faces": {"bonds_to_insulator_anions": 1.938, "bonds_to_insulator_cations": 0.0, "bonds_along_the_face": 0.0, "share_with_under_four_bonds": 0.062}, "largest_force_left_ev_angstrom": 0.21, "quench_ps": 13.8, "structure_from_learned_potential": {"lattice_angstrom": [[11.336, 0.0, 0.0], [0.0, 11.336, 0.0], [0.0, 0.0, 38.732]], "sites_fractional": [["Ga", 0.9622, 0.9686, 0.3753], ["Ga", 0.2294, 0.235, 0.357], ["Ga", 0.9774, 0.4998, 0.3654], ["Ga", 0.1965, 0.7123, 0.37], ["Ga", 0.5382, 0.0513, 0.3693], ["Ga", 0.7587, 0.2681, 0.362], ["Ga", 0.5432, 0.5379, 0.3672], ["Ga", 0.7433, 0.7594, 0.3563], ["As", 0.1149, 0.3815, 0.3289], ["As", 0.383, 0.1283, 0.3286], ["As", 0.1149, 0.8749, 0.3345], ["As", 0.3704, 0.6262, 0.3348], ["As", 0.6265, 0.3878, 0.3279], ["As", 0.8815, 0.1224, 0.333], ["As", 0.6134, 0.8945, 0.3285], ["As", 0.8735, 0.6277, 0.3255], ["Ga", 0.9977, 0.2464, 0.2928], ["Ga", 0.2477, 0.9949, 0.2943], ["Ga", 0.0038, 0.7543, 0.2925], ["Ga", 0.255, 0.5028, 0.2937], ["Ga", 0.5025, 0.2564, 0.2918], ["Ga", 0.753, 0.0046, 0.2932], ["Ga", 0.492, 0.7521, 0.2944], ["Ga", 0.7516, 0.5023, 0.2906], ["As", 0.125, 0.125, 0.2561], ["As", 0.375, 0.375, 0.2561], ["As", 0.125, 0.625, 0.2561], ["As", 0.375, 0.875, 0.2561], ["As", 0.625, 0.125, 0.2561], ["As", 0.875, 0.375, 0.2561], ["As", 0.625, 0.625, 0.2561], ["As", 0.875, 0.875, 0.2561], ["Ga", 0.0, 0.0, 0.2195], ["Ga", 0.25, 0.25, 0.2195], ["Ga", 0.0, 0.5, 0.2195], ["Ga", 0.25, 0.75, 0.2195], ["Ga", 0.5, 0.0, 0.2195], ["Ga", 0.75, 0.25, 0.2195], ["Ga", 0.5, 0.5, 0.2195], ["Ga", 0.75, 0.75, 0.2195], ["As", 0.125, 0.375, 0.1829], ["As", 0.375, 0.125, 0.1829], ["As", 0.125, 0.875, 0.1829], ["As", 0.375, 0.625, 0.1829], ["As", 0.625, 0.375, 0.1829], ["As", 0.875, 0.125, 0.1829], ["As", 0.625, 0.875, 0.1829], ["As", 0.875, 0.625, 0.1829], ["Ga", 0.0, 0.25, 0.1463], ["Ga", 0.25, 0.0, 0.1463], ["Ga", 0.0, 0.75, 0.1463], ["Ga", 0.25, 0.5, 0.1463], ["Ga", 0.5, 0.25, 0.1463], ["Ga", 0.75, 0.0, 0.1463], ["Ga", 0.5, 0.75, 0.1463], ["Ga", 0.75, 0.5, 0.1463], ["As", 0.125, 0.125, 0.1098], ["As", 0.375, 0.375, 0.1098], ["As", 0.125, 0.625, 0.1098], ["As", 0.375, 0.875, 0.1098], ["As", 0.625, 0.125, 0.1098], ["As", 0.875, 0.375, 0.1098], ["As", 0.625, 0.625, 0.1098], ["As", 0.875, 0.875, 0.1098], ["Ga", 0.9996, 0.0003, 0.0718], ["Ga", 0.249, 0.2525, 0.0715], ["Ga", 0.0009, 0.4993, 0.0722], ["Ga", 0.2438, 0.7564, 0.0722], ["Ga", 0.4977, 0.0027, 0.0728], ["Ga", 0.7493, 0.2517, 0.0724], ["Ga", 0.4944, 0.5018, 0.0731], ["Ga", 0.7527, 0.7485, 0.0729], ["As", 0.1284, 0.3816, 0.0331], ["As", 0.371, 0.1237, 0.034], ["As", 0.1171, 0.8774, 0.0315], ["As", 0.3667, 0.6286, 0.0371], ["As", 0.6149, 0.3721, 0.0367], ["As", 0.8838, 0.1357, 0.0347], ["As", 0.6293, 0.8798, 0.0376], ["As", 0.8749, 0.6217, 0.0354], ["Ga", 0.0227, 0.2471, 0.9946], ["Ga", 0.2304, 0.0223, 0.9953], ["Ga", 0.9985, 0.7343, 0.9949], ["Ga", 0.2308, 0.5289, 0.996], ["Ga", 0.505, 0.2394, 0.9971], ["Ga", 0.7424, 0.019, 0.0025], ["Ga", 0.5148, 0.7372, 0.0053], ["Ga", 0.7252, 0.5128, 0.0027], ["O", 0.5235, 0.4938, 0.7781], ["Ba", 0.0203, 0.2703, 0.4336], ["O", 0.2441, 0.1115, 0.6477], ["O", 0.5147, 0.0427, 0.6928], ["O", 0.1438, 0.6296, 0.5477], ["O", 0.2636, 0.9594, 0.9521], ["O", 0.3038, 0.5054, 0.9541], ["Ba", 0.5361, 0.9036, 0.7656], ["Ba", 0.7196, 0.488, 0.8136], ["O", 0.9302, 0.7744, 0.9532], ["Ba", 0.3795, 0.3396, 0.7829], ["O", 0.1085, 0.6243, 0.9781], ["Ba", 0.0876, 0.1904, 0.8341], ["O", 0.0792, 0.4793, 0.4541], ["Ba", 0.9297, 0.31, 0.5906], ["O", 0.4334, 0.3369, 0.6347], ["Sc", 0.7778, 0.8475, 0.9254], ["O", 0.8812, 0.8711, 0.8847], ["Ba", 0.2975, 0.0828, 0.7118], ["Ba", 0.6573, 0.0718, 0.4518], ["Ba", 0.5435, 0.565, 0.9351], ["O", 0.771, 0.077, 0.6955], ["Sc", 0.8362, 0.6967, 0.8633], ["Ba", 0.6102, 0.405, 0.605], ["O", 0.011, 0.8923, 0.7473], ["Ba", 0.4963, 0.9897, 0.9483], ["Sc", 0.1578, 0.6315, 0.4461], ["O", 0.0699, 0.7401, 0.4782], ["O", 0.7062, 0.701, 0.9037], ["O", 0.6486, 0.1064, 0.7652], ["O", 0.1283, 0.1954, 0.4899], ["Sc", 0.3906, 0.3779, 0.6841], ["Ba", 0.9981, 0.0089, 0.4933], ["Sc", 0.8114, 0.2806, 0.5167], ["O", 0.2063, 0.4822, 0.7707], ["O", 0.9646, 0.7397, 0.8299], ["Ba", 0.6675, 0.8858, 0.677], ["O", 0.6523, 0.2761, 0.5432], ["Ba", 0.026, 0.0007, 0.9359], ["O", 0.5065, 0.593, 0.5848], ["O", 0.2401, 0.9255, 0.5092], ["Sc", 0.4258, 0.9295, 0.5208], ["O", 0.6952, 0.7033, 0.5437], ["O", 0.8954, 0.1479, 0.5411], ["O", 0.2508, 0.7559, 0.4128], ["O", 0.8994, 0.4232, 0.5322], ["Sc", 0.5607, 0.7643, 0.5754], ["O", 0.6347, 0.9316, 0.8982], ["Ba", 0.7165, 0.047, 0.5738], ["Ba", 0.2977, 0.5029, 0.5942], ["Ba", 0.8814, 0.7642, 0.4385], ["O", 0.8654, 0.3886, 0.3852], ["Sc", 0.6072, 0.1691, 0.7187], ["O", 0.977, 0.2629, 0.6592], ["Ba", 0.9368, 0.5206, 0.9341], ["O", 0.4199, 0.7476, 0.884], ["Ba", 0.8624, 0.741, 0.7692], ["O", 0.2195, 0.2022, 0.4015], ["O", 0.8778, 0.5094, 0.768], ["O", 0.0775, 0.6089, 0.3889], ["O", 0.4632, 0.7755, 0.9623], ["O", 0.419, 0.0966, 0.5469], ["O", 0.1387, 0.1457, 0.978], ["O", 0.8394, 0.8601, 0.382], ["O", 0.8904, 0.5302, 0.8666], ["Ba", 0.3211, 0.9311, 0.8589], ["O", 0.6803, 0.6668, 0.4678], ["O", 0.8051, 0.2622, 0.4665], ["Ba", 0.4824, 0.7388, 0.4279], ["O", 0.4753, 0.2643, 0.9512], ["O", 0.2149, 0.3604, 0.6838], ["O", 0.6675, 0.7566, 0.7313], ["O", 0.5074, 0.2238, 0.476], ["Ba", 0.2683, 0.7348, 0.9371], ["Sc", 0.5794, 0.7899, 0.868], ["Ba", 0.7055, 0.0388, 0.8424], ["O", 0.5895, 0.9105, 0.5409], ["Ba", 0.2523, 0.3075, 0.9278], ["O", 0.7888, 0.9939, 0.9572], ["O", 0.625, 0.631, 0.9907], ["O", 0.1488, 0.3106, 0.5965], ["Sc", 0.8062, 0.2163, 0.6674], ["O", 0.5128, 0.4808, 0.4104], ["O", 0.643, 0.1744, 0.3862], ["Ba", 0.2023, 0.1344, 0.5502], ["O", 0.4457, 0.2664, 0.7225], ["O", 0.5977, 0.8757, 0.6133], ["Sc", 0.1516, 0.2572, 0.6463], ["Sc", 0.2276, 0.7396, 0.5164], ["O", 0.1488, 0.1182, 0.769], ["O", 0.6995, 0.7064, 0.8315], ["Ba", 0.1563, 0.4177, 0.511], ["O", 0.7402, 0.2136, 0.6202], ["Ba", 0.2492, 0.9844, 0.4344], ["Ba", 0.494, 0.5655, 0.5171], ["Sc", 0.1587, 0.9363, 0.7709], ["O", 0.624, 0.1253, 0.9895], ["O", 0.911, 0.0261, 0.8185], ["O", 0.165, 0.8821, 0.8191], ["Sc", 0.0054, 0.9083, 0.8448], ["O", 0.6518, 0.6553, 0.3824], ["O", 0.2946, 0.6249, 0.4802], ["O", 0.5128, 0.8843, 0.4769], ["Ba", 0.3491, 0.6402, 0.748], ["O", 0.4678, 0.0098, 0.4092], ["O", 0.4344, 0.5368, 0.6973], ["Sc", 0.4878, 0.2438, 0.5256], ["O", 0.5297, 0.9124, 0.8317], ["O", 0.1826, 0.3572, 0.8646], ["O", 0.3968, 0.7652, 0.5405], ["Ba", 0.0901, 0.5416, 0.8308], ["O", 0.3104, 0.8841, 0.7491], ["O", 0.6995, 0.3132, 0.6963], ["O", 0.3805, 0.3778, 0.5378], ["O", 0.9651, 0.2923, 0.9523], ["O", 0.7973, 0.9029, 0.4837], ["O", 0.0116, 0.9982, 0.4193], ["Ba", 0.6431, 0.5238, 0.723], ["Ba", 0.7218, 0.4634, 0.4376], ["Ba", 0.7426, 0.2408, 0.946], ["O", 0.7439, 0.4555, 0.9582], ["Ba", 0.4268, 0.2793, 0.4211], ["O", 0.1033, 0.0218, 0.8759], ["Ba", 0.0519, 0.4087, 0.7321], ["Ba", 0.917, 0.6394, 0.5298], ["Sc", 0.6637, 0.8101, 0.5016], ["Ba", 0.8981, 0.0767, 0.752], ["Ba", 0.4502, 0.1004, 0.6278]]}, "structure_after_r2scan": {"lattice_angstrom": [[11.336, 0.0, 0.0], [0.0, 11.336, 0.0], [0.0, 0.0, 38.732]], "sites_fractional": [["Ga", 0.9622, 0.9542, 0.3767], ["Ga", 0.2306, 0.2281, 0.3548], ["Ga", 0.9785, 0.4908, 0.3664], ["Ga", 0.1975, 0.7021, 0.3712], ["Ga", 0.5394, 0.0642, 0.3711], ["Ga", 0.7673, 0.2642, 0.3618], ["Ga", 0.546, 0.5269, 0.3669], ["Ga", 0.7388, 0.7569, 0.3578], ["As", 0.1164, 0.3788, 0.3285], ["As", 0.3881, 0.1277, 0.3275], ["As", 0.1157, 0.8668, 0.3355], ["As", 0.3717, 0.6218, 0.335], ["As", 0.6324, 0.3826, 0.3275], ["As", 0.8861, 0.1154, 0.3332], ["As", 0.6123, 0.8968, 0.3305], ["As", 0.8727, 0.6251, 0.3272], ["Ga", 0.9969, 0.2444, 0.2928], ["Ga", 0.2472, 0.9926, 0.2947], ["Ga", 0.002, 0.7512, 0.293], ["Ga", 0.2554, 0.5028, 0.2935], ["Ga", 0.5047, 0.2572, 0.2912], ["Ga", 0.752, 0.0035, 0.2938], ["Ga", 0.4923, 0.7527, 0.2954], ["Ga", 0.7526, 0.5029, 0.2906], ["As", 0.125, 0.125, 0.2561], ["As", 0.375, 0.375, 0.2561], ["As", 0.125, 0.625, 0.2561], ["As", 0.375, 0.875, 0.2561], ["As", 0.625, 0.125, 0.2561], ["As", 0.875, 0.375, 0.2561], ["As", 0.625, 0.625, 0.2561], ["As", 0.875, 0.875, 0.2561], ["Ga", 0.0, 0.0, 0.2195], ["Ga", 0.25, 0.25, 0.2195], ["Ga", 0.0, 0.5, 0.2195], ["Ga", 0.25, 0.75, 0.2195], ["Ga", 0.5, 0.0, 0.2195], ["Ga", 0.75, 0.25, 0.2195], ["Ga", 0.5, 0.5, 0.2195], ["Ga", 0.75, 0.75, 0.2195], ["As", 0.125, 0.375, 0.1829], ["As", 0.375, 0.125, 0.1829], ["As", 0.125, 0.875, 0.1829], ["As", 0.375, 0.625, 0.1829], ["As", 0.625, 0.375, 0.1829], ["As", 0.875, 0.125, 0.1829], ["As", 0.625, 0.875, 0.1829], ["As", 0.875, 0.625, 0.1829], ["Ga", 0.0, 0.25, 0.1463], ["Ga", 0.25, 0.0, 0.1463], ["Ga", 0.0, 0.75, 0.1463], ["Ga", 0.25, 0.5, 0.1463], ["Ga", 0.5, 0.25, 0.1463], ["Ga", 0.75, 0.0, 0.1463], ["Ga", 0.5, 0.75, 0.1463], ["Ga", 0.75, 0.5, 0.1463], ["As", 0.125, 0.125, 0.1098], ["As", 0.375, 0.375, 0.1098], ["As", 0.125, 0.625, 0.1098], ["As", 0.375, 0.875, 0.1098], ["As", 0.625, 0.125, 0.1098], ["As", 0.875, 0.375, 0.1098], ["As", 0.625, 0.625, 0.1098], ["As", 0.875, 0.875, 0.1098], ["Ga", 0.0006, 0.9994, 0.0722], ["Ga", 0.2515, 0.2497, 0.0719], ["Ga", 0.0024, 0.4978, 0.0724], ["Ga", 0.2457, 0.7539, 0.0725], ["Ga", 0.5005, 0.0001, 0.0728], ["Ga", 0.7502, 0.2496, 0.0727], ["Ga", 0.496, 0.4996, 0.0736], ["Ga", 0.7537, 0.7472, 0.073], ["As", 0.13, 0.3772, 0.0345], ["As", 0.3759, 0.1225, 0.0349], ["As", 0.1188, 0.874, 0.0336], ["As", 0.369, 0.6243, 0.038], ["As", 0.6138, 0.3672, 0.0378], ["As", 0.8835, 0.1321, 0.0355], ["As", 0.6298, 0.8756, 0.0374], ["As", 0.8754, 0.6186, 0.0361], ["Ga", 0.0264, 0.239, 0.9965], ["Ga", 0.236, 0.0153, 0.9982], ["Ga", 0.0042, 0.7298, 0.9969], ["Ga", 0.2348, 0.5212, 0.9975], ["Ga", 0.5117, 0.2337, 0.9967], ["Ga", 0.7457, 0.0127, 0.0024], ["Ga", 0.5174, 0.7293, 0.0054], ["Ga", 0.7257, 0.5059, 0.0044], ["O", 0.5454, 0.4553, 0.7803], ["Ba", 0.0258, 0.2429, 0.4302], ["O", 0.2739, 0.0626, 0.648], ["O", 0.5428, 0.9924, 0.6945], ["O", 0.1685, 0.5893, 0.5481], ["O", 0.2725, 0.9491, 0.9563], ["O", 0.3025, 0.495, 0.9552], ["Ba", 0.5597, 0.8531, 0.7654], ["Ba", 0.7376, 0.4518, 0.8181], ["O", 0.9407, 0.7677, 0.9546], ["Ba", 0.4035, 0.2998, 0.7821], ["O", 0.1159, 0.6215, 0.9812], ["Ba", 0.1274, 0.1312, 0.8313], ["O", 0.115, 0.4444, 0.4506], ["Ba", 0.9593, 0.2722, 0.5909], ["O", 0.4605, 0.2909, 0.6363], ["Sc", 0.784, 0.8329, 0.9252], ["O", 0.886, 0.8519, 0.8838], ["Ba", 0.3248, 0.043, 0.7117], ["Ba", 0.6721, 0.0462, 0.4487], ["Ba", 0.5416, 0.5469, 0.9361], ["O", 0.7932, 0.0312, 0.6947], ["Sc", 0.8547, 0.6678, 0.8658], ["Ba", 0.6302, 0.3633, 0.6033], ["O", 0.027, 0.838, 0.7484], ["Ba", 0.503, 0.9771, 0.9487], ["Sc", 0.17, 0.6076, 0.4456], ["O", 0.0759, 0.6999, 0.4796], ["O", 0.7242, 0.6781, 0.9055], ["O", 0.6738, 0.0566, 0.7663], ["O", 0.1663, 0.1586, 0.4835], ["Sc", 0.416, 0.3313, 0.685], ["Ba", 0.0091, 0.9726, 0.489], ["Sc", 0.8372, 0.2404, 0.5172], ["O", 0.23, 0.4344, 0.7707], ["O", 0.9973, 0.7019, 0.8355], ["Ba", 0.6961, 0.837, 0.6769], ["O", 0.679, 0.2359, 0.5443], ["Ba", 0.0342, 0.985, 0.9381], ["O", 0.5306, 0.557, 0.5855], ["O", 0.2579, 0.8881, 0.5112], ["Sc", 0.4473, 0.8936, 0.5183], ["O", 0.7194, 0.6721, 0.5448], ["O", 0.9232, 0.1105, 0.5416], ["O", 0.2566, 0.7392, 0.4139], ["O", 0.9304, 0.3818, 0.5311], ["Sc", 0.5818, 0.7296, 0.5755], ["O", 0.6415, 0.9055, 0.8985], ["Ba", 0.7393, 0.0121, 0.573], ["Ba", 0.3196, 0.4626, 0.5921], ["Ba", 0.8798, 0.7143, 0.4353], ["O", 0.8693, 0.3784, 0.3867], ["Sc", 0.6378, 0.1205, 0.7193], ["O", 0.0063, 0.2145, 0.6596], ["Ba", 0.9393, 0.5131, 0.9384], ["O", 0.4419, 0.7053, 0.8845], ["Ba", 0.8868, 0.6894, 0.7723], ["O", 0.2162, 0.1806, 0.3978], ["O", 0.917, 0.4595, 0.7779], ["O", 0.0757, 0.6008, 0.3907], ["O", 0.4637, 0.7647, 0.9624], ["O", 0.4456, 0.0686, 0.5338], ["O", 0.1406, 0.1351, 0.9809], ["O", 0.8359, 0.8521, 0.3858], ["O", 0.8933, 0.4972, 0.8703], ["Ba", 0.3407, 0.8861, 0.8589], ["O", 0.6898, 0.623, 0.4701], ["O", 0.8312, 0.2088, 0.4679], ["Ba", 0.4816, 0.6982, 0.431], ["O", 0.4785, 0.2603, 0.9512], ["O", 0.2425, 0.301, 0.687], ["O", 0.698, 0.7056, 0.7319], ["O", 0.5542, 0.2591, 0.4734], ["Ba", 0.2685, 0.7254, 0.9381], ["Sc", 0.5989, 0.7565, 0.8686], ["Ba", 0.7243, 0.003, 0.8407], ["O", 0.607, 0.8749, 0.5412], ["Ba", 0.2548, 0.2904, 0.9297], ["O", 0.7924, 0.9817, 0.9575], ["O", 0.628, 0.6242, 0.991], ["O", 0.1758, 0.2715, 0.5983], ["Sc", 0.835, 0.173, 0.6681], ["O", 0.5094, 0.464, 0.409], ["O", 0.6559, 0.175, 0.3878], ["Ba", 0.2302, 0.0999, 0.5432], ["O", 0.4799, 0.2222, 0.7224], ["O", 0.6171, 0.8432, 0.6139], ["Sc", 0.1806, 0.2079, 0.6467], ["Sc", 0.2483, 0.705, 0.5171], ["O", 0.1585, 0.0758, 0.7615], ["O", 0.7237, 0.6742, 0.8325], ["Ba", 0.1733, 0.3856, 0.5082], ["O", 0.7666, 0.1777, 0.6211], ["Ba", 0.2558, 0.9764, 0.4315], ["Ba", 0.516, 0.5326, 0.5167], ["Sc", 0.1765, 0.8958, 0.7678], ["O", 0.6292, 0.1201, 0.9887], ["O", 0.9333, 0.998, 0.8198], ["O", 0.1805, 0.8843, 0.8177], ["Sc", 0.0235, 0.876, 0.8468], ["O", 0.6475, 0.6493, 0.3827], ["O", 0.3116, 0.5987, 0.4789], ["O", 0.5366, 0.8535, 0.4755], ["Ba", 0.3676, 0.598, 0.7495], ["O", 0.4693, 0.0364, 0.4123], ["O", 0.456, 0.4897, 0.6998], ["Sc", 0.5177, 0.223, 0.5219], ["O", 0.5466, 0.8727, 0.831], ["O", 0.1984, 0.3066, 0.8639], ["O", 0.4193, 0.7268, 0.5397], ["Ba", 0.09, 0.483, 0.8308], ["O", 0.3322, 0.8382, 0.7499], ["O", 0.7383, 0.2668, 0.7006], ["O", 0.4049, 0.3435, 0.5391], ["O", 0.9724, 0.2866, 0.9543], ["O", 0.8149, 0.8627, 0.4818], ["O", 0.018, 0.9885, 0.4194], ["Ba", 0.6624, 0.474, 0.7245], ["Ba", 0.7063, 0.4052, 0.4404], ["Ba", 0.7549, 0.2312, 0.945], ["O", 0.7476, 0.4405, 0.9612], ["Ba", 0.4027, 0.2778, 0.4267], ["O", 0.1258, 0.9702, 0.8803], ["Ba", 0.0777, 0.3514, 0.7338], ["Ba", 0.9375, 0.6034, 0.5284], ["Sc", 0.6827, 0.775, 0.5014], ["Ba", 0.9182, 0.0279, 0.7519], ["Ba", 0.481, 0.0522, 0.6297]]}, "definitions": "The barrier for holes is the channel's valence edge less the insulator's, and that for electrons is the insulator's conduction edge less the channel's. By our own rule, the glass's valence edge passes over one filled level for every 20 anions, which in oxides usually puts it 0.2 to 0.7 eV under the highest, and with nitrogen can put it further. Its conduction edge passes over up to as many empty levels that are spread over fewer than ten atoms.", "run_times": ["r²SCAN and HSE06 on the channel's crystal in our DFT code (8 atoms): 46 s on 16 vCPUs (Intel Xeon).", "melt, quench and vibrations of the glass with PET-MAD, 6 runs (99 atoms): 1,649 to 1,700 s each on 4 vCPUs (AMD EPYC).", "r²SCAN relaxation of the glass in our DFT code, 6 runs (99 atoms): 242 to 866 s each on 16 vCPUs (AMD EPYC).", "levels of the glass in our DFT code, once with HSE06 and twice with dielectric-dependent PBE0, 6 runs (99 atoms): 362 to 1,234 s each on 16 vCPUs (AMD EPYC, Intel Xeon).", "melt and quench of the insulator on the channel with PET-MAD, 10 runs (216 atoms): 477 to 1,431 s each on 16 vCPUs (AMD EPYC, Intel Xeon).", "r²SCAN relaxation of the stack in our DFT code, 10 runs (216 atoms): 334 to 877 s each on 16 vCPUs (AMD EPYC, Intel Xeon)."]}